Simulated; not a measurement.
{"formula": "Pd3Cu2Au2", "space_group": "C2/m", "property": "orbital make-up of the electronic states", "method": {"name": "r²SCAN, with Löwdin's projections of the states", "program": "our DFT code", "known_error": "In our tests on 61 crystals, our DFT code and VASP agreed within 0.05 eV on a centre and 1 point on a share nine times in ten, but another choice of orbitals often changes a share by 10 to 60% of itself, and typically moves a centre by 0.1 eV, or by 0.3 for an early metal's d and 0.7 for a metal's p."}, "notes": ["Our DFT code projects the states on free atoms' orbitals, made orthogonal by Löwdin's method, and our own script averages over energy, so counts and shares are approximate.", "A shell's centre is the mean energy of the middle 80% of its filled states, over all its element's atoms, and its marks are the means around their 10% and 90% points. Its count includes its share of the bonds, so a formally empty shell has one too.", "Energies are from the Fermi level, and states are counted down to −12 eV. A shell may have gaps between its marks, so its centre is a mean and needn't be a level. Weight in a distant band can pull a mark far out, and the centre too.", "Densities of states are of both spins, and are converged to about 5%, except beside narrow peaks and in dips. Those at the Fermi level are averaged over about 0.1 eV, so beside a steep edge they take in its tail.", "The rest of the states lies in shells that aren't named, such as most elements' outer s, or in no orbital, as between the atoms. Most metals' empty p shells aren't projected on, so their neighbours' counts and shares take in part of that weight.", "These states are calculated without spin–orbit coupling, which would split Au 5d."], "values": {"filled_shells": {"Pd 4d": {"electrons_per_atom": 9.4, "centre_eV": -2.28, "lower_mark_eV": -4.8, "upper_mark_eV": -0.6}, "Cu 3d": {"electrons_per_atom": 9.8, "centre_eV": -2.14, "lower_mark_eV": -3.8, "upper_mark_eV": -1.0}, "Au 5d": {"electrons_per_atom": 9.7, "centre_eV": -4.36, "lower_mark_eV": -5.8, "upper_mark_eV": -1.5}}, "states_at_the_fermi_level_per_eV_per_atom": 0.34, "mean_states_per_eV_per_atom_in_ranges_from_the_fermi_level": {"−1.5 to 0 eV": 1.64, "−0.3 to 0 eV": 0.57, "0 to 0.3 eV": 0.28, "0 to 1.5 eV": 0.28}, "shares_at_the_fermi_level_percent": {"Pd 4d": 55, "Au 5d": 8, "Cu 3d": 8, "the rest": 29}, "states_at_the_fermi_level_per_eV_per_atom_of_its_element": {"Pd 4d": 0.43, "Cu 3d": 0.095, "Au 5d": 0.096}}, "structure": {"cell": {"a": 8.806, "b": 3.957, "c": 5.942, "beta": 95.39}, "sites": [["Pd", "2a", 0, 0, 0], ["Pd", "4i", 0.2895, 0, 0.8418], ["Cu", "4i", 0.1375, 0, 0.4261], ["Au", "4i", 0.4181, 0, 0.2937]], "relaxed_in": "r²SCAN", "starting_structure": "a calculated one from the Alexandria database"}, "ground_state": {"method": "r²SCAN", "program": "our DFT code", "energy_above_hull_meV_per_atom": 20, "magnetic_order": "none"}, "notes_on_the_results": {"notes": ["Within 1.5 eV of the Fermi level the density of states, per eV and atom and averaged over about 0.1 eV, is highest (2.31) at −1.40 eV. Within 1.5 eV of the Fermi level it is lowest (0.27) at the upper end of that range."]}, "run_times": {"this_property": ["Our DFT code, r²SCAN single point with density of states (7 atoms, 600 k-points, 3,564-point k-mesh for the density of states): 38 s on 16 vCPUs (AMD EPYC)."]}}